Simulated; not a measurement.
{"formula": "Ca4PrO(BO3)3", "space_group": "Cm", "property": "band gap under pressure", "method": {"name": "r²SCAN, from cells of slightly less and more volume with the shape and atoms relaxed, at 0 K", "program": "our DFT code", "known_error": "In our tests of r²SCAN on nine mostly stiff crystals without moments, the gap's dE/d ln V was on average 1.0 eV from the measured one and its dE/dP 7 meV per GPa, though a soft crystal's error per GPa can be many times that; none of those tests used our PAW files with 4f in the core."}, "notes": ["With 4f held in the core, the band edges are those of the other electrons, and the real crystal may have a 4f level between them.", "The remaining notes are on the crystal's structure and ground state.", "Pr is calculated as trivalent, with its 4f electrons held in the core, so their moment and levels are left out. Its PAW file is pslibrary's, regenerated with an added f projector that was set by agreement with VASP.", "Pr's filled 4f level can really lie above the anions' bands, and narrow the gap greatly.", "The gap in r²SCAN is usually too narrow, unless a real 4f level lies inside it."], "caution": "Some of these results are doubtful; see the notes after them.", "structure": {"cell": {"a": 8.139, "b": 16.001, "c": 3.617, "beta": 101.4}, "sites": [["Ca", "4b", 0, 0.1139, 0], ["Ca", "4b", 0.1275, 0.3184, 0.336], ["Pr", "2a", 0.3548, 0, 0.6662], ["B", "2a", 0.7399, 0, 0.3753], ["B", "4b", 0.3122, 0.1953, 0.7572], ["O", "2a", 0.1744, 0, 0.0841], ["O", "2a", 0.5671, 0, 0.277], ["O", "4b", 0.1587, 0.8308, 0.5583], ["O", "4b", 0.325, 0.4251, 0.4242], ["O", "4b", 0.3237, 0.27, 0.9473], ["O", "4b", 0.4537, 0.1467, 0.7606]], "relaxed_in": "r²SCAN", "starting_structure": "a measured one from the Crystallography Open Database"}, "values": {"gap_slope_with_pressure_meV_per_GPa": null, "gap_slope_with_log_volume_eV": null, "least_direct_gap_slope_with_log_volume_eV": -5.66, "hydrostatic_bulk_modulus_GPa": 104}, "ground_state": {"method": "r²SCAN", "program": "our DFT code", "energy_above_hull_meV_per_atom": 0, "band_gap_eV": 4.99, "magnetic_order_without_4f_moments": "none"}, "notes_on_the_results": {"notes": ["With 2% less and more volume (steps of 0.02 in ln V), and the shape and atoms relaxed, the pressure changes by +2.18 and −1.99 GPa, which is a bulk modulus of 104 GPa. Each 1% of volume changes a by 0.32%, b by 0.35% and c by 0.33%, and the angles too.", "The r²SCAN gap changes by +85 meV when squeezed and by −114 meV when stretched. Those make no single slope, as the bottom of the conduction bands moves to another k-point when squeezed. The squeezed side alone gives a dE/d ln V of −4.23 eV and the stretched side −5.72, and neither counts as a result.", "The least direct gap changes by +112 meV when squeezed and by −114 meV when stretched, so its dE/d ln V is −5.66 eV and its dE/dP is 54.2 meV per GPa.", "Its elastic constants didn't settle whether the structure is mechanically stable, and these results are for it with its symmetry kept."]}, "run_times": {"this_property": ["Our DFT code, r²SCAN relaxation in a fixed cell, 9 runs (18 atoms, 192 k-points): from 17 s (3 steps) to 35 s (4 steps) on 16 vCPUs (AMD EPYC), summing to 4.2 min.", "Our DFT code, r²SCAN single point with band energies, 3 runs (18 atoms, 48 k-points): from 16 s (bands at 52 k-points) to 19 s (bands at 64 k-points) on 16 vCPUs (AMD EPYC), summing to 53 s.", "Together these used 81 vCPU-minutes."]}}